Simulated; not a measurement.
{"formula": "NaCu4(AsO4)3", "space_group": "C2/c", "property": "electric field gradients and quadrupole couplings", "method": {"name": "r²SCAN+U (U = 3 eV on Cu)", "program": "dft", "known_error": "In our tests on 74 crystals, none a known magnet or with a U, 83 quadrupole couplings lay typically 10% from the measured ones, but small ones can be far off, and in four salts with nearly degenerate d orbitals Fe's Mössbauer splittings were mostly 1.6 to 3 times too large."}, "notes": ["The gradients are for atoms at rest. Vzz is the tensor's principal value of largest size. A coupling is the size of eQVzz/h, for the isotope's tabulated quadrupole moment Q (Stone, IAEA, INDC(NDS)-0833, 2021). A site's number counts its element's sites in the structure's order.", "The gradients are those of the magnetic state, whose order, uneven filling of the orbitals or slight distortion can give a site a gradient or an asymmetry that the structure's symmetry forbids. Where it makes a site's atoms differ, the largest is given. An NQR line leaves out the hyperfine field of that order, which would split it.", "The remaining notes are on the crystal's structure and ground state.", "In our tests on ten oxides and oxychlorides of divalent Cu, the gap in r²SCAN with a U missed measured ones by 0.4 eV on average, and was from 1.0 too narrow to 0.4 too wide.", "r²SCAN+U can choose the wrong magnetic order, or give one to a crystal that really has none."], "caution": "Some of these results are doubtful; see the notes after them.", "structure": {"cell": {"a": 12.039, "b": 12.409, "c": 7.327, "beta": 118.19}, "sites": [["Na", "4e", 0, 0.0062, 0.25], ["Cu", "4e", 0, 0.495, 0.25], ["Cu", "4e", 0, 0.7341, 0.25], ["Cu", "8f", 0.2195, 0.1565, 0.6399], ["As", "4e", 0, 0.2757, 0.25], ["As", "8f", 0.2262, 0.1179, 0.1194], ["O", "8f", 0.0428, 0.2005, 0.4628], ["O", "8f", 0.1034, 0.3762, 0.2579], ["O", "8f", 0.1186, 0.3894, 0.8286], ["O", "8f", 0.143, 0.1666, 0.8759], ["O", "8f", 0.1653, 0.0044, 0.6165], ["O", "8f", 0.2227, 0.1931, 0.3075]], "relaxed_in": "r²SCAN+U (U = 3 eV on Cu)", "starting_structure": "a measured one from the Crystallography Open Database"}, "values": {"sites": {"Na": {"Vzz_1e21_V_per_m2": -0.7, "asymmetry": 0.81, "isotope": "23Na", "quadrupole_coupling_size_MHz": 1.76, "highest_NQR_line_MHz": 0.97}, "Cu1": {"Vzz_1e21_V_per_m2": -9.81, "asymmetry": 0.22, "Vzz_axis": "at 80° to its shortest bond (to O)", "isotope": "63Cu", "quadrupole_coupling_size_MHz": 52.2, "highest_NQR_line_MHz": 26.3}, "Cu2": {"Vzz_1e21_V_per_m2": -18.1, "asymmetry": 0.11, "Vzz_axis": "along c", "isotope": "63Cu", "quadrupole_coupling_size_MHz": 96.2, "highest_NQR_line_MHz": 48.2}, "Cu3": {"Vzz_1e21_V_per_m2": -19.7, "asymmetry": 0.25, "Vzz_axis": "along c", "isotope": "63Cu", "quadrupole_coupling_size_MHz": 105, "highest_NQR_line_MHz": 53.0}, "As1": {"Vzz_1e21_V_per_m2": 11.3, "asymmetry": 0.48, "isotope": "75As", "quadrupole_coupling_size_MHz": 85.1, "highest_NQR_line_MHz": 44.1}, "As2": {"Vzz_1e21_V_per_m2": 5.61, "asymmetry": 0.53, "isotope": "75As", "quadrupole_coupling_size_MHz": 42.2, "highest_NQR_line_MHz": 22.1}, "O1": {"Vzz_1e21_V_per_m2": 13.7, "asymmetry": 0.33, "isotope": "17O", "quadrupole_coupling_size_MHz": 8.5, "highest_NQR_line_MHz": 2.5}, "O2": {"Vzz_1e21_V_per_m2": -11.1, "asymmetry": 0.84, "isotope": "17O", "quadrupole_coupling_size_MHz": 6.9, "highest_NQR_line_MHz": 1.87}, "O3": {"Vzz_1e21_V_per_m2": 12.1, "asymmetry": 0.78, "isotope": "17O", "quadrupole_coupling_size_MHz": 7.46, "highest_NQR_line_MHz": 2.05}, "O4": {"Vzz_1e21_V_per_m2": 13.4, "asymmetry": 0.44, "isotope": "17O", "quadrupole_coupling_size_MHz": 8.29, "highest_NQR_line_MHz": 2.4}, "O5": {"Vzz_1e21_V_per_m2": 13.6, "asymmetry": 0.36, "isotope": "17O", "quadrupole_coupling_size_MHz": 8.4, "highest_NQR_line_MHz": 2.46}, "O6": {"Vzz_1e21_V_per_m2": 13.3, "asymmetry": 0.49, "isotope": "17O", "quadrupole_coupling_size_MHz": 8.26, "highest_NQR_line_MHz": 2.37}}}, "ground_state": {"method": "r²SCAN+U", "program": "dft", "energy_above_hull_meV_per_atom": 0, "magnetic_order": "antiferromagnetic"}, "notes_on_the_results": {"notes": ["By Löwdin's projections, Cu1's d orbitals hold 9.27 electrons, and dxy + dx²−y² − (dxz + dyz)/2 − dz² is −0.62, with z along the axis of Vzz; Cu2's d orbitals hold 9.22 electrons, and dxy + dx²−y² − (dxz + dyz)/2 − dz² is −0.71, with z along the axis of Vzz; Cu3's d orbitals hold 9.22 electrons, and dxy + dx²−y² − (dxz + dyz)/2 − dz² is −0.71, with z along the axis of Vzz. These counts move charge from anions to cations, so they compare only between sites with like neighbours, and to about 0.03 electron. A positive imbalance makes Vzz more positive, but uneven p orbitals, which aren't counted, often outweigh it.", "Where the asymmetry is near 1, Vzz's sign and axis say little.", "The remaining notes are on the crystal's structure and ground state.", "The electrons with a U may settle in several states, and this is the lowest that a search found in this cell."]}, "run_times": {"this_property": ["r²SCAN+U single point with electric field gradients (80 atoms, 45 k-points, spin-polarised): 6.3 min on 16 vCPUs (AMD EPYC).", "r²SCAN+U single point (80 atoms, 45 k-points, spin-polarised): 7.2 min on 16 vCPUs (AMD EPYC).", "Together these used 3.6 vCPU-hours."]}}